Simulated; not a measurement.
{"material": "amorphous La₅₀Zr₅₀ oxynitride with 25% N", "nominal_atomic_percent": {"La": 19.57, "N": 15.22, "O": 45.65, "Zr": 19.57}, "how_its_cells_were_made": "The learned potential PET-MAD-S 1.6 cooled 6 melts of about 99 atoms (starting temperature 4000 to 4300 K) at 88 to 94 K/ps, with its pressure corrected to DFT's, to 45% of their starting temperature, and then to 300 K in a few ps. VASP, in r²SCAN+rVV10 without spin, then relaxed each glass's atoms and volume at 0 K. Springs kept the hot anions from pairing. So fast a quench leaves more disorder than a real glass has, and the composition may really crystallise or unmix.", "cell": "Number 3 of 6. One cell's values scatter about the glass's.", "atoms_in_the_cell": {"La": 19, "N": 15, "O": 44, "Zr": 19}, "structure": {"method": "A learned potential's quench, last relaxed in r²SCAN+rVV10 by our DFT code.", "cubic_cell_side_angstrom": 11.545, "positions_angstrom": {"La": [[6.3, 4.78, 7.99], [9.58, 0.48, 1.85], [9.58, 2.9, 4.3], [3.95, 5.54, 4.63], [7.85, 10.71, 4.92], [0.53, 1.83, 10.44], [10.59, 1.13, 6.91], [5.24, 8.41, 7.98], [1.87, 7.84, 10.86], [10.51, 9.77, 9.36], [8.23, 7.3, 9.28], [7.42, 0.53, 8.2], [0.24, 4.68, 1.47], [7.91, 6.41, 5.1], [4.37, 9.64, 2.98], [7.8, 4.93, 1.68], [4.09, 1.84, 8.77], [6.23, 2.43, 4.64], [3.61, 4.45, 11.11]], "N": [[0.58, 7.49, 5.33], [7.57, 3.84, 11.3], [10.43, 7.28, 10.5], [3.47, 6.98, 6.97], [2.5, 0.99, 6.7], [8.12, 0.81, 0.1], [0.45, 7.06, 1.43], [3.12, 7.74, 4.04], [5.7, 0.19, 10.29], [4.97, 2.69, 1.05], [5.74, 9.62, 0.88], [9.03, 5.06, 8.75], [8.84, 9.8, 1.33], [1.68, 5.72, 9.85], [0.75, 9.78, 3.03]], "O": [[3.71, 6.55, 0.32], [0.2, 0.16, 8.75], [3.84, 3.05, 4.01], [9.54, 1.71, 8.91], [8.08, 9.94, 9.44], [6.18, 10.43, 6.74], [7.5, 7.99, 11.38], [8.26, 1.56, 6.17], [2.47, 4.42, 6.07], [9.09, 8.55, 4.91], [5.29, 1.56, 6.73], [4.13, 4.3, 8.65], [5.37, 0.1, 4.27], [9.0, 7.0, 2.12], [0.46, 5.34, 7.51], [3.24, 0.19, 1.35], [1.23, 5.39, 3.63], [2.14, 3.34, 1.14], [10.72, 0.41, 4.55], [0.09, 9.63, 0.01], [1.89, 1.28, 3.69], [0.24, 3.06, 5.48], [4.27, 8.86, 10.15], [0.79, 10.09, 6.29], [6.56, 8.92, 3.77], [3.03, 10.33, 4.83], [9.91, 5.22, 5.17], [7.02, 7.01, 7.12], [0.28, 0.79, 0.92], [10.16, 7.87, 7.81], [9.97, 3.53, 2.17], [9.6, 10.55, 6.95], [5.84, 4.78, 5.73], [8.04, 1.13, 3.48], [2.34, 2.8, 9.81], [3.55, 9.86, 7.26], [1.2, 9.07, 8.82], [6.15, 6.75, 1.75], [7.63, 4.19, 3.85], [2.78, 11.49, 9.86], [10.84, 3.96, 10.6], [6.65, 2.6, 9.16], [5.83, 6.61, 9.67], [2.84, 9.31, 0.93]], "Zr": [[1.92, 10.79, 8.16], [11.09, 5.66, 9.34], [5.4, 7.57, 11.45], [10.33, 8.07, 0.83], [8.92, 3.42, 9.86], [4.45, 11.36, 6.01], [1.03, 11.16, 4.49], [6.52, 2.04, 11.31], [10.56, 8.8, 6.17], [1.32, 10.62, 1.28], [0.3, 5.32, 5.49], [7.46, 8.39, 2.04], [1.21, 7.58, 3.28], [7.4, 10.43, 11.3], [3.36, 2.11, 2.11], [2.44, 8.45, 5.9], [2.53, 5.42, 7.98], [4.24, 10.66, 11.22], [2.21, 2.5, 5.33]]}}, "density": {"method": "The volume that VASP's r²SCAN+rVV10 gave after the learned potential's quench.", "known_error": "It was 4% from the measured density (root mean square) in 45 oxide glasses and dense films.", "g_per_cm3": 5.7}, "thermal_conductivity": {"method": "Calculated by the harmonic theory of Allen and Feldman, in r²SCAN+rVV10 without spin, by our plane-wave PAW DFT code. That relaxed the cell's atoms again at its volume, to 0.003 eV/Å, and found its force constants by perturbation theory, at 500 eV and Γ. They were interpolated to 4×4×4 wavevectors, with the long-ranged forces of the Born charges. A mode's diffusivity sums its couplings to the others by the heat flux, and we gave that sum's delta function a Gaussian's standard deviation of 0.96 meV, which is four spacings of the lower half of the modes. The modes have Bose–Einstein statistics, and the structure is frozen at every temperature. Anharmonicity, the long free paths of sound waves, any electrons' heat and a film's interfaces are left out.", "known_error": "It usually reads low, and it failed its check on films. For about 55 bulk oxide glasses at room temperature, it gave a median 0.8 of the measured value, and 0.65 to 1.1 for eight in ten. About a quarter of those were measured as diffusivities, which we multiplied by our own heat capacities. For 19 oxide and nitride films the median was 0.8 too, but that range was 0.5 to 1.6, and it predicted the changes between one laboratory's films no better than assuming none. In–Zn and In–Ga–Zn oxides read 0.45 to 0.75, and no oxide of Hf or Zr could be checked. Other temperatures are nearly unchecked, and the cold values can be much lower still, as Si₃N₄'s was at 100 K.", "at_300_k_w_per_m_k": 0.736, "along_x_y_and_z_at_300_k_w_per_m_k": [0.769, 0.725, 0.715], "by_temperature_w_per_m_k": {"100 K": 0.401, "150 K": 0.537, "200 K": 0.63, "250 K": 0.693, "300 K": 0.736, "400 K": 0.788, "500 K": 0.816, "600 K": 0.832}}, "dielectric_response": {"method": "Perturbation theory in r²SCAN+rVV10 by our DFT code, on a shifted 2×2×2 mesh, with the ions' part from the harmonic modes at Γ. One soft mode can dominate that part in a cell.", "known_error": "These weren't themselves checked against measurements. In 356 oxide cells both constants were a median 2% above those of a method in VASP, whose static constant erred by about 25% against measured oxides. That one was 1.6 to 1.8 times too high for five of nine films with much La or Zr, and only 0.4 to 0.6 of the four highest measured constants, those of Nb₂O₅, SrTa₂O₆, LaLuO₃ and a bismuth borate.", "electronic_dielectric_constant": 5.02, "static_dielectric_constant": 23.9, "mean_born_charges_e": {"La": 4.21, "N": -3.26, "O": -2.67, "Zr": 4.55}}, "run_times": ["r²SCAN+rVV10 relaxation, perturbation theory with a field and Allen–Feldman sums in our DFT code (97 atoms): 674 s on 16 vCPUs (AMD EPYC)."]}